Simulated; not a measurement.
{"formula": "Nb2CrPd9", "space_group": "P4/mmm", "property": "Bader charges", "method": {"name": "r²SCAN, with Bader's analysis of the density", "program": "our DFT code", "known_error": "In our tests on over 100 crystals, our DFT code's and VASP's mean charges of an element differed by 0.01 e in the median, and by about 0.3 e at most, in perchlorates, where our DFT code's match a calculation with all the electrons."}, "notes": ["Sites are numbered by element in the order of the structure's list, and are given only where an element's atoms differ by 0.05 e or more.", "A Bader charge is not an oxidation state: in a salt it's usually smaller, and in an alloy it also counts how the atoms share the space.", "Our own script averages the atoms' charges, and gives any maximum of the density on a bond between two like atoms of a non-metal or metalloid to those atoms.", "Electrons between the atoms, as in an electride, count as an atom's unless the density has a maximum there.", "The remaining notes are on the crystal's structure and ground state.", "r²SCAN puts the magnetic metals Cr, Fe and Co too low in energy beside many of their compounds, so one that has been made can seem unstable, most of all where that element is among its competing phases.", "r²SCAN can give a metal moments that are too large, or that the real one lacks, and can choose the wrong order."], "caution": "The crystal's structure or ground state is in some doubt; see the notes after the results.", "structure": {"cell": {"a": 3.929, "c": 11.807}, "sites": [["Nb", "2g", 0, 0, 0.3256], ["Cr", "1a", 0, 0, 0], ["Pd", "1c", 0.5, 0.5, 0], ["Pd", "2e", 0, 0.5, 0.5], ["Pd", "2h", 0.5, 0.5, 0.3369], ["Pd", "4i", 0, 0.5, 0.1711]], "relaxed_in": "r²SCAN", "starting_structure": "a calculated one from the Alexandria database"}, "values": {"mean_charges_e": {"Nb": 1.51, "Cr": 0.9, "Pd": -0.44}, "charges_of_unlike_sites_e": {"Pd1": -0.41, "Pd2": -0.46, "Pd3": -0.46, "Pd4": -0.42}, "mean_basin_volumes_Å3": {"Nb": 12.7, "Cr": 11.5, "Pd": 16.2}}, "ground_state": {"method": "r²SCAN", "program": "our DFT code", "energy_above_hull_meV_per_atom": 18, "magnetic_order": "ferromagnetic", "kind_of_order_is_decided_in_this_method": false}, "notes_on_the_results": {"notes": ["The remaining notes are on the crystal's structure and ground state.", "The magnetic order is undecided, since the lowest states are too close to rank with confidence."]}, "run_times": {"this_property": ["Our DFT code, r²SCAN single point with Bader charges (12 atoms, 588 k-points, spin-polarised): 28 s on 16 vCPUs (AMD EPYC)."]}}